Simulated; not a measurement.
{"formula": "Pd5Au", "space_group": "C2/m", "property": "Mössbauer parameters", "of": {"nucleus": "197Au"}, "method": {"name": "r²SCAN", "program": "dft", "known_error": "Those of linear gold(I) were 11 to 38% too small, and those of square-planar gold(III) up to 1.9 mm/s off, most of all where the measured one is near zero. These runs use the DFT code's usual PAW data, as the ground state did."}, "notes": ["The hyperfine field rests on the calculated magnetic order, leaves out its orbital and dipolar parts, which can be as large, and isn't given as a value. It has hardly been tested at this nucleus, and may be several times off.", "Spin–orbit coupling is left out, which can move the gradients at and beside Au. In our tests it moved some heavy elements' by next to nothing, and Bi's in Bi₂Se₃ by over half.", "The gradients are those of the magnetic state, whose order, uneven filling of the orbitals or slight distortion can give a site a gradient or an asymmetry that the structure's symmetry forbids."], "caution": "The crystal's structure or ground state is in some doubt; see the notes after the results.", "values": {"sites": {"Au": {"isomer_shift_mm_per_s": null, "quadrupole_splitting_mm_per_s": -0.08, "Vzz_1e21_V_per_m2": -0.71, "asymmetry": 0.36, "Vzz_axis": "towards a neighbouring Pd", "contact_hyperfine_field_T": null}}}, "structure": {"cell": {"a": 4.832, "b": 8.381, "c": 4.83, "beta": 109.33}, "sites": [["Pd", "2a", 0, 0, 0], ["Pd", "4g", 0, 0.3318, 0], ["Pd", "4h", 0, 0.1664, 0.5], ["Au", "2d", 0, 0.5, 0.5]], "relaxed_in": "r²SCAN", "starting_structure": "a calculated one from the Alexandria database"}, "ground_state": {"method": "r²SCAN", "program": "dft", "energy_above_hull_meV_per_atom": 7, "magnetic_order": "ferromagnetic"}, "notes_on_the_results": {"notes": ["The parameters are for atoms at rest. Velocities are for the γ ray of 77.3 keV. The splitting has the sign of eQVzz, for the ground level's tabulated quadrupole moment Q of +547 mb (Stone, IAEA, INDC(NDS)-0833, 2021).", "At Au the isomer shift comes out as +1.20 mm/s.", "At Au, a coarser mesh of k-points changes the quadrupole splitting by 0.01 mm/s.", "At Au the calculation gives a contact hyperfine field of −16.3 T, counted as positive along the crystal's net spin moment.", "By Löwdin's projections in the DFT code, Au's d orbitals hold 9.70 electrons, and dxy + dx²−y² − (dxz + dyz)/2 − dz² is 0.00, with z along the axis of Vzz. These counts move charge from anions to cations, so they compare only between sites with like neighbours, and to about 0.03 electron. A positive imbalance makes Vzz more positive, but uneven p orbitals, which aren't counted, often outweigh it.", "The isomer shift is against a source in Pt, from the density at the nucleus by a straight line that is fitted to the measured shifts of 12 sites. It misses those by nearly a fifth of their range, so the shift isn't given as a value.", "The remaining notes are on the crystal's structure and ground state.", "DFT often gives a metal weak moments that the real one lacks, so this one's may not be real."]}, "run_times": {"this_property": ["r²SCAN single point with electric field gradients (6 atoms, 4,500 k-points, spin-polarised): 86 s on 16 vCPUs (Intel Xeon).", "r²SCAN single point with electric field gradients on a coarser k-mesh as a check (6 atoms, 13×13×13 k-mesh, spin-polarised): 72 s on 16 vCPUs (Intel Xeon).", "r²SCAN single point (6 atoms, 10×10×10 k-mesh, spin-polarised): 41 s on 16 vCPUs (AMD EPYC).", "Together these used 53 vCPU-minutes."]}}